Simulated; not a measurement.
{"step": "W((CH3)3CN)2(N(CH3)2)* → W((CH3)3CN)(N(CH3)2)* + (CH3)3CN*", "face": "W(110)", "about": "Part of a network of reactions for the thermal atomic layer deposition of W on itself. The slab was cut from the crystal at rev-vdW-DF2's lattice (a = 3.172 Å), and is 6.7 Å thick, with its lowest 50% of atoms held. In rev-vdW-DF2's tests of this slab with Cl, CO and an adatom, a finer k-mesh than the energies' moved an energy of adsorption by up to 0.04 eV (2.1%), a wider cell (where the site was the same) by 0.010 eV (0.5%), and more held layers by 0.02 eV (0.8%), where the percentages are of those energies' mean size.", "method": "Plane-wave PAW DFT in our DFT code. rev-vdW-DF2 made the structures and vibrations, from starts that learned potentials proposed, and r²SCAN+rVV10, optB88-vdW and RPBE are single points on those structures. optB88-vdW is close kin to rev-vdW-DF2, so their agreement shows little, and RPBE has no dispersion, so it binds large fragments too weakly. A star marks what is adsorbed. Each fragment is alone in its cell on a clean face, where a film that grows is crowded and rough. Energies are electronic, with no zero-point energy unless they say so. The slab is W100, with its lowest 50 atoms held, in a cell of 1.78 nm² by 25 Å, with a dipole correction. Its k-mesh is 2×2 shifted for structures and 3×3 shifted for energies, which are extrapolated from a Gaussian smearing of 0.2 eV. Each energy had a search for lower electronic states. rev-vdW-DF2's also tested for a magnet, and the other methods have spin only where it found one. Wavenumbers are with the slab held still, so by the reduced mass the stretch of a bond to one of its atoms is too low, by up to about half where that atom is much the lighter. Reactants and products are each at their lowest found, and apart, from runs that aren't among those timed here. Atoms count as bonded within 1.22 times the sum of their covalent radii plus 0.1 Å, and hollows of different stacking aren't told apart.", "search": "The learned potential PET-MAD began 18 scans and 40 guesses with the bonds half made, and refined the lowest, which it also tried at 24 other places. Another learned potential climbed from 32 copies of the lowest tops. DFT tried 3 of the lowest paths, and a lower one may exist. Moves between sites and conformers are taken to be faster than the step. One calculator jumped between all these structures, which is the likely cause of any warning on its trajectory's energy.", "known_errors": ["Against 15 barriers of small molecules on Ru, Rh, Ir and NiAl, derived from measurements (three are those of functionals that match molecular beams, one of them RPBE), the mean absolute error was 0.41 eV (46% of the mean size) in rev-vdW-DF2, 0.50 (55%) in r²SCAN+rVV10, 0.35 (39%) in optB88-vdW and 0.16 (18%) in RPBE. On average rev-vdW-DF2 put the 7 from the gas 0.56 eV (77%) too low, the 5 splittings on the surface 0.29 eV (31%) too low and the 3 recombinations 0.28 eV (22%) too high. In rev-vdW-DF2, 29 differences between them of over 0.2 eV (0.87 on average) were 58% off, and 86% had the right sign. So rev-vdW-DF2 missed our pass mark (0.2 eV and 25%, with differences under 50% off and 85% right in sign). RPBE met it. Trends between faces are barely tested. No measured case had a halogen, a precursor or a large ligand, or was on Mo or a silicide.", "In all 26 whole reactions that were checked against tabulated enthalpies (of metal halides, carbonyls and RuO₄), all four methods put the way from the gaseous precursor to the film too far uphill, by a mean 1.6 to 1.9 eV a molecule (47% to 57% of the mean size). Their spread doesn't show this error, and how it's shared among the steps is unknown.", "A random 162 steps were searched again on PET-MAD alone, about three times as hard and from another seed. In rev-vdW-DF2 its top was over 0.1 eV lower (about 14% of a typical barrier) in 24, and that much higher in 11. Only 10 of the lower ones were converged saddles that lead to the products, and those were at most 0.5 eV lower.", "As a test of the program alone, VASP made r²SCAN+rVV10 single points on the same structures for 1099 steps of smaller fragments without spin. Its barriers differed from our DFT code's by a mean 0.004 eV (0.6% of their mean size), and by at most 0.03."], "outcome": "The top is a saddle that was converged on DFT's forces, with a negative curvature along its mode. DFT relaxations from its two sides gave the structures before and after it. Those could stop at 0.05 eV/Å, so either may be a shelf and no true minimum.", "top_above_the_reactants_eV": {"optB88-vdW": 1.1, "RPBE": 1.58}, "reaction_energy_eV": {"rev-vdW-DF2": -1.21, "r²SCAN+rVV10": -1.32, "optB88-vdW": -1.2, "RPBE": -1.25, "range": "0.12 eV, 10% of their mean size (0.12 eV without RPBE)", "signs": "agree"}, "rates": {"about": "By transition-state theory, at kT/h over the highest in free energy of the top and the two sides, with no tunnelling, diffusion or count of equivalent paths. Where two fragments meet, a constant is per site, and is to be multiplied by both coverages. The adsorbate's atoms vibrate harmonically on a rigid slab, with imaginary modes and those under 50 cm⁻¹ raised to that, which understates the entropy of what is loosely bound.", "°C": [200, 300, 400], "forward": {"rev-vdW-DF2_zero_point_change_to_the_top_eV": -0.07, "rev-vdW-DF2_prefactor_over_the_top_at_300_°C_per_s": "2.1e+12", "log10_rate_constant_per_s": {"rev-vdW-DF2": [2.3, 4.1, 5.3], "r²SCAN+rVV10": [2.3, 4.1, 5.4], "optB88-vdW": [1.4, 3.3, 4.7], "RPBE": [-3.7, -0.9, 1.1], "range": [6.0, 5.0, 4.3], "range_without_RPBE": [0.9, 0.8, 0.7]}}, "backward": {"rev-vdW-DF2_zero_point_change_to_the_top_eV": -0.05, "rev-vdW-DF2_prefactor_over_the_top_at_300_°C_per_s": "5.0e+11", "log10_rate_constant_per_s": {"rev-vdW-DF2": [-11.4, -7.3, -4.5], "r²SCAN+rVV10": [-12.5, -8.3, -5.3], "optB88-vdW": [-12.2, -8.0, -5.1], "RPBE": [-17.8, -12.7, -9.0], "range": [6.4, 5.4, 4.5], "range_without_RPBE": [1.1, 1.0, 0.8]}}}, "in_rev-vdW-DF2": {"apart": {"W((CH3)3CN)2(N(CH3)2)*": "W to 4 W; C to 1 W; H to 1 W; N to 2 W; N to 1 W", "W((CH3)3CN)(N(CH3)2)*": "W to 4 W; N to 1 W (×2)", "(CH3)3CN*": "N to 3 W"}, "along_the_path": {"before": {"eV_against_the_top_on_the_structures_mesh": -0.66, "parting_W1–N15_Å": 1.9, "bonded": "W to 4 W; N to 1 W (×2); N to 2 W"}, "top": {"eV_against_the_top_on_the_structures_mesh": 0.0, "parting_W1–N15_Å": 2.63, "bonded": "W to 4 W; N to 2 W (×2); N to 1 W"}, "after": {"eV_against_the_top_on_the_structures_mesh": -1.21, "parting_W1–N15_Å": 3.64, "bonded": "W to 4 W; N to 3 W; N to 2 W; N to 1 W"}}, "at_the_top": {"bonds_to_the_slab_Å": {"W1–W(s)": [2.46, 2.62, 2.74, 3.18], "N15–W(s)": [2.02, 2.21], "N29–W(s)": [2.13, 2.32], "N34–W(s)": [2.26]}, "own_bonds_Å": {"C2–C6": 1.54, "C6–C7": 1.53, "C6–C11": 1.53, "W1–N15": 2.63, "C6–N15": 1.5, "C16–C20": 1.52, "C20–C21": 1.54, "C20–C25": 1.53, "W1–N29": 2.0, "C20–N29": 1.51, "W1–N34": 2.11, "C30–N34": 1.48, "N34–C35": 1.48}, "bader_charge_e": -1.53, "bader_charges_e": {"W1": 0.9, "C2": 0.01, "C6": 0.34, "C7": -0.02, "C11": -0.03, "N15": -1.19, "C16": -0.08, "C20": 0.33, "C21": -0.0, "C25": 0.01, "N29": -1.24, "C30": 0.29, "N34": -1.13, "C35": 0.28}, "work_function_eV": {"clean": 5.04, "with_it": 3.61}, "d_band_centre_of_the_bonded_atoms_when_clean_eV": 0.01, "largest_move_of_a_slab_atom_Å": 0.18, "wavenumbers_cm-1": "134i 41 65 81 85 93 103 108 124 137 155 166 169 180 191 207 212 226 242 249 261 270 283 292 299 302 310 336 343 360 365 399 436 441 474 480 491 496 508 603 755 763 860 870 880 884 891 897 899 916 920 975 980 988 997 1000 1053 1090 1110 1123 1131 1181 1185 1191 1193 1202 1279 1309 1322 1339 1356 1362 1363 1380 1388 1398 1403 1411 1416 1419 1420 1421 1427 1429 1430 1437 1442 1445 1450 1482 2577 2797 2840 2858 2864 2875 2895 2910 2919 2922 2925 2943 2959 2982 2983 2984 2987 2991 2993 2998 2999 3005 3009 3020", "structure_Å": "W1 0.00 0.00 1.99; C2 -0.48 4.17 3.52; H3 -0.22 4.48 4.55; H4 -0.39 5.04 2.86; H5 -1.53 3.84 3.50; C6 0.46 3.05 3.06; C7 1.91 3.55 3.05; H8 2.61 2.76 2.73; H9 2.01 4.42 2.36; H10 2.22 3.91 4.04; C11 0.38 1.90 4.07; H12 1.11 1.10 3.85; H13 -0.65 1.49 4.12; H14 0.63 2.25 5.08; N15 0.04 2.61 1.68; C16 -3.98 -1.25 2.70; H17 -4.63 -1.49 3.56; H18 -3.61 -2.22 2.30; H19 -4.69 -0.73 1.99; C20 -2.83 -0.33 3.07; C21 -1.98 -1.09 4.11; H22 -2.60 -1.34 4.98; H23 -1.60 -2.03 3.68; H24 -1.13 -0.50 4.49; C25 -3.39 0.97 3.66; H26 -2.60 1.69 3.90; H27 -3.96 0.75 4.57; H28 -4.06 1.46 2.93; N29 -1.99 -0.01 1.86; C30 1.25 -2.60 3.12; H31 0.36 -3.06 2.70; H32 1.09 -2.41 4.20; H33 2.10 -3.31 3.02; N34 1.57 -1.34 2.42; C35 2.77 -0.78 3.09; H36 3.02 0.22 2.69; H37 2.61 -0.71 4.19; H38 3.64 -1.44 2.91; W(s) -2.28 1.22 0.14; W(s) -1.25 -1.34 0.11; W(s) 0.69 1.30 0.02; W(s) 1.52 -1.37 0.16; W(s) -0.39 3.82 0.13"}}, "notes": ["Whatever has over nine atoms other than H is in a wider cell than the rest. Each energy is taken against its own cell's clean slab."], "run_times": ["a search for a fragment's poses with the learned potential PET-MAD (138 atoms): 1,159 s on 16 vCPUs (Intel Xeon).", "a search for a step's saddles with the learned potential PET-MAD (138 atoms): 1,850 s on 16 vCPUs (AMD EPYC).", "rev-vdW-DF2 search for a saddle and its ends in our DFT code, with the learned potential PET-MAD choosing the steps, 2 runs (138 atoms): 481 to 2,573 s each on 16 vCPUs (AMD EPYC).", "rev-vdW-DF2 relaxation of a slab in our DFT code (100 atoms): 89 s on 16 vCPUs (AMD EPYC).", "rev-vdW-DF2 single point on a slab in our DFT code, with a search for lower electronic states, 3 runs (100 to 138 atoms): 66 to 1,399 s each on 16 vCPUs (AMD EPYC, Intel Xeon).", "r²SCAN+rVV10 single point on a slab in our DFT code, with a search for lower electronic states, 2 runs (100 to 138 atoms): 381 to 385 s each on 16 vCPUs (AMD EPYC).", "optB88-vdW single point on a slab in our DFT code, with a search for lower electronic states, 2 runs (100 to 138 atoms): 130 to 152 s each on 16 vCPUs (AMD EPYC).", "RPBE single point on a slab in our DFT code, with a search for lower electronic states, 2 runs (100 to 138 atoms): 159 to 234 s each on 16 vCPUs (Intel Xeon).", "searches for saddles and their ends with a learned potential, and not DFT (138 atoms): 37 s on one shared H100.", "rev-vdW-DF2 force constants of an adsorbate by finite differences in our DFT code, 7 runs (138 atoms): 1,142 to 3,449 s each on 16 vCPUs (AMD EPYC, Intel Xeon)."]}